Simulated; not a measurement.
{"formula": "EuIrSi3", "space_group": "I4mm", "property": "Bader charges", "method": {"name": "r²SCAN, with Bader's analysis of the density", "program": "our DFT code", "known_error": "In our tests on over 100 crystals, our DFT code's and VASP's mean charges of an element differed by 0.01 e in the median, and by about 0.3 e at most, in perchlorates, where our DFT code's match a calculation with all the electrons."}, "notes": ["Sites are numbered by element in the order of the structure's list, and are given only where an element's atoms differ by 0.05 e or more.", "A Bader charge is not an oxidation state: in a salt it's usually smaller, and in an alloy it also counts how the atoms share the space.", "Our own script averages the atoms' charges, and gives any maximum of the density on a bond between two like atoms of a non-metal or metalloid to those atoms.", "Electrons between the atoms, as in an electride, count as an atom's unless the density has a maximum there.", "The values leave out spin–orbit coupling.", "The remaining notes are on the crystal's structure and ground state.", "r²SCAN puts Eu's filled 4f levels too high, which narrows the gap of a compound of divalent Eu or closes it, and its volume can be 5% too small. It also binds trivalent Eu too weakly, by about 0.6 eV for each Eu atom beyond its usual error, in our test against measurement.", "r²SCAN can choose the wrong magnetic order in a metal."], "structure": {"cell": {"a": 4.224, "c": 9.862}, "sites": [["Eu", "2a", 0, 0, 0], ["Ir", "2a", 0, 0, 0.3468], ["Si", "2a", 0, 0, 0.586], ["Si", "4b", 0, 0.5, 0.2379]], "relaxed_in": "r²SCAN", "starting_structure": "a calculated one from the Materials Project"}, "values": {"mean_charges_e": {"Eu": 1.39, "Ir": -2.35, "Si": 0.32}, "charges_of_unlike_sites_e": {"Si1": -0.16, "Si2": 0.56}, "mean_basin_volumes_Å3": {"Eu": 17.7, "Ir": 25.6, "Si": 14.9}}, "ground_state": {"method": "r²SCAN", "program": "our DFT code", "energy_above_hull_meV_per_atom": 0, "magnetic_order": "antiferromagnetic"}, "notes_on_the_results": {"notes": ["The remaining notes are on the crystal's structure and ground state.", "Spin–orbit coupling takes the ground state's density of states at the Fermi level from 0.45 to 0.57 per eV per atom."]}, "run_times": {"this_property": ["Our DFT code, r²SCAN single point with Bader charges (10 atoms, 486 k-points, spin-polarised): 57 s on 4 vCPUs (AMD EPYC)."]}}